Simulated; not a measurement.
{"formula": "K3Pm3NpS8", "space_group": "R-3m", "property": "band gap", "method": {"name": "HSE06, without phonons or spin–orbit coupling", "program": "our DFT code", "known_error": "We have no test on such magnets, and in our tests on four magnetic dioxides of actinides HSE06 missed the measured gap by 0.3 eV on average."}, "notes": ["Whether the gap is direct is judged in the zone of the magnetic cell, which is twice as large as the crystal's primitive cell and folds its bands.", "Real 4f levels can lie within the gap, and absorb light below it.", "Spin–orbit coupling, which is left out, splits a partly filled f shell, and may change this gap markedly.", "The remaining notes are on the crystal's structure and ground state.", "Pm is calculated as trivalent, with its 4f electrons held in the core, so their moment and levels are left out. Its PAW file is pslibrary's, regenerated with an added f projector that was set by agreement with VASP.", "A partly filled 5f shell has several states in r²SCAN, and a calculation can end in one that is up to 0.1 eV per atom above the lowest, with another gap and another ranking of the magnetic orders.", "The ground state's moments on neptunium are the spins alone, without the orbital moments that spin–orbit coupling brings. The real moments on neptunium, and their order, may be quite different, or they may vanish.", "r²SCAN puts the filled 5f levels of neptunium too high and the empty ones too low, so the real gap may be much wider than r²SCAN's.", "The ground state's values with spin–orbit coupling are our DFT code's without it, plus the changes that VASP finds in r²SCAN, since our DFT code can't add it with our PAW files that hold 4f electrons in the core.", "r²SCAN+rVV10 can choose the wrong magnetic order, or give one to a crystal that really has none."], "caution": "The crystal's structure or ground state is in some doubt; see the notes after the results.", "values": {"band_gap_eV": 2.99, "gap_type": "indirect", "least_direct_gap_eV": 3.05, "band_gap_with_spin_orbit_eV": null}, "structure": {"cell": {"a": 8.195, "c": 22.11}, "sites": [["K", "9d", 0.5, 0, 0.5], ["Pm", "9e", 0.5, 0, 0], ["Np", "3a", 0, 0, 0], ["S", "6c", 0, 0, 0.2639], ["S", "18h", 0.1603, 0.8397, 0.0672]], "relaxed_in": "r²SCAN+rVV10", "starting_structure": "a calculated one from the Alexandria database"}, "ground_state": {"method": "r²SCAN+rVV10", "program": "our DFT code", "energy_above_hull_meV_per_atom": 31, "band_gap_eV": 1.1, "band_gap_with_spin_orbit_eV": 1.27, "magnetic_order_without_4f_moments": "antiferromagnetic"}, "notes_on_the_results": {"notes": ["HSE06 with spin–orbit coupling isn't set up here for magnets. The change that the coupling makes in VASP's r²SCAN would leave a gap of 3.16 eV, but what it does to this partly filled shell there needn't hold in HSE06.", "The remaining notes are on the crystal's structure and ground state.", "The spins lie 8.2 Å or more apart and hardly couple, so they would be paramagnetic at all but the lowest temperatures.", "The ground state's band edges weren't searched for again with spin–orbit coupling, so its gap with that may be too wide."]}, "run_times": {"this_property": ["Our DFT code, HSE06 single point with band energies, 2 runs (30 atoms, 8 k-points, bands at 4 k-points, spin-polarised): 6.4 to 8.5 min each on 32 vCPUs.", "Our DFT code, PBEsol+U single point, 2 runs (30 atoms, 4 k-points, spin-polarised): 13 to 27 s each on 4 vCPUs (AMD EPYC).", "Our DFT code, PBEsol+U search for the lowest filling of the orbitals (30 atoms, 4 k-points, spin-polarised, light settings): 76 s on 4 vCPUs (AMD EPYC).", "Together these used 8.0 vCPU-hours."]}}